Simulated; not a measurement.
{"formula": "Be5Te3Se2", "space_group": "I-4m2", "property": "point defect", "of": {"defect": "interstitial Be"}, "method": {"name": "DD-RSH-CAM supercell at one k-point, with the atoms held where r²SCAN left them after a search in PBEsol, and corrected for its size", "program": "VASP 6.6.1, with our DFT code for the band gap and the permittivities, and pydefect 0.10.1 for the correction"}, "notes": ["Charges from +2 to 0 were calculated, in a supercell of 90 atoms whose images lie 11.6 Å apart. There, at one mean-value k-point, away from Γ, VASP relaxed seven defect structures with PBEsol, and then, with r²SCAN, the best at each charge that the defect held. A relaxation stops, often at its first step in the second functional, once it is predicted to gain under 4 meV more in the first or 8 meV in the second, and that gain is counted. One that runs out of steps may have up to 50 meV left. The size correction (after Kumagai and Oba) uses a static permittivity of 8.0 to 8.2 by axis.", "Each charge's spin was chosen at a k-point that splits degenerate levels, and in PBEsol unless another came close there, so a higher one may be the true one. Only its likeliest places were calculated, so a lower one may have been missed. Only the nearest neighbours are listed, so longer bonds may be left out.", "The remaining notes are on the crystal's structure and ground state.", "The gap in r²SCAN is typically 20 to 30% too narrow, by our tests.", "With spin–orbit coupling a gap in r²SCAN is usually too narrow, so it needn't be nearer the real one than the gap without."], "caution": "Some of these results are doubtful; see the notes after them.", "values": {"host_band_gap_eV": 2.96, "stable_charges": [2, 1, 0], "further_charges_may_be_stable": true, "transition_levels": [{"charges": "+2/+1", "above_valence_band_eV": 1.53, "below_conduction_band_eV": 1.42}, {"charges": "+1/0", "above_valence_band_eV": 2.23, "below_conduction_band_eV": 0.72}]}, "structure": {"cell": {"a": 3.871, "c": 27.197}, "sites": [["Be", "2a", 0, 0, 0], ["Be", "4e", 0, 0, 0.1968], ["Be", "4e", 0, 0, 0.4098], ["Te", "2c", 0, 0.5, 0.25], ["Te", "4f", 0, 0.5, 0.6437], ["Se", "4f", 0, 0.5, 0.0451]], "relaxed_in": "r²SCAN", "starting_structure": "a calculated one, made by putting other elements into a structure from the Materials Project or the Crystallography Open Database and relaxing it with the learned potential PET-OMat"}, "ground_state": {"method": "r²SCAN", "program": "our DFT code", "energy_above_hull_meV_per_atom": 34, "magnetic_order": "none"}, "notes_on_the_results": {"notes": ["VASP then ran DD-RSH-CAM on three of the defect's structures and on the perfect cell, with the atoms held. Those are the states that were stable in r²SCAN or might become so, and the hybrid hasn't tested any other charge. The valence-band top is the perfect cell's highest level, moved by r²SCAN's step from its k-point to the true top, and the gap of 3.0 eV is DD-RSH-CAM's by our DFT code. These values leave out spin–orbit coupling, which narrows the ground state's gap by 0.27 eV. DD-RSH-CAM's share of exact exchange falls from 100% at short range to 16% at long range, which is the inverse of the crystal's electronic permittivity, and is half way between at 0.4 Å.", "As the Fermi level rises through the gap, the defect's charge goes from +2 to +1, then 0. (+2/+1) lies 1.53 eV above the valence-band top and 1.42 eV below the conduction-band bottom. (+1/0) lies 2.23 eV above the valence-band top and 0.72 eV below the conduction-band bottom. No negative state was found to be stable in the gap.", "Counting from the valence-band top, the study from r²SCAN's energies, in HSE06's gap of 2.7 eV, has (+2/+1) at 1.30 eV; (+1/0) at 2.07 eV. That puts (+2/+1) 1.35 eV and (+1/0) 0.58 eV below HSE06's conduction-band bottom.", "At a charge of +2, it has 4 Te at 2.45 Å and 5 Be at 2.79 to 2.97 Å. At a charge of +1, with one unpaired electron and 48% of the atoms' spin on one Be, it has 4 Be at 2.44 to 2.47 Å, 1 Se at 2.50 Å and 4 Te at 2.78 Å. At a charge of 0, it has 4 Be at 2.33 to 2.41 Å, 1 Se at 2.59 Å and 4 Te at 2.81 Å.", "No run was made at a negative charge, since the search stops where PBEsol shows no level of the defect's own for more electrons, so such a state isn't ruled out."], "on_the_method": {"known_error": "This sort of defect wasn't checked systematically, but donors' levels deeper than 0.1 eV were 0.4 eV from measured ones on average, and anion vacancies' 0.2 eV."}}, "run_times": {"this_property": ["Our DFT code, r²SCAN DFPT permittivity and Born charges with their ground state (10 atoms, 81 k-points, further k-points of its own for the field's response): 16 s on 16 vCPUs (AMD EPYC).", "Our DFT code, RPA@r²SCAN dielectric matrix at one q-point with its ground state (10 atoms, 9 k-points, 850 empty bands, 150 eV screening cutoff): 33 s on 16 vCPUs (AMD EPYC).", "Our DFT code, DD-RSH-CAM single point (10 atoms, 49 k-points): 44 s on 16 vCPUs (AMD EPYC).", "Our DFT code, DD-RSH-CAM's screened stand-in single point with band energies (10 atoms, 49 k-points, bands at 3 k-points): 72 s on 16 vCPUs (AMD EPYC).", "Our DFT code, r²SCAN single point (10 atoms, 49 k-points): 9 s on 4 vCPUs (AMD EPYC).", "Our DFT code, HSE06 single point with band energies (10 atoms, 49 k-points, bands at 3 k-points): 67 s on 16 vCPUs (AMD EPYC).", "Our DFT code, r²SCAN single point with band energies (10 atoms, 144 k-points, bands at 4 k-points): 11 s on 4 vCPUs (AMD EPYC).", "Our DFT code, r²SCAN DFPT Γ-point phonons, permittivity and Born charges with their ground state (10 atoms, 81 k-points, further k-points of its own for the field's response): 34 s on 16 vCPUs (AMD EPYC).", "pydefect, finite-size charge corrections, 9 runs: 2 to 4 s each on 4 vCPUs (AMD EPYC), summing to 26 s.", "Its runs, timed or not, include those on the perfect crystal, and the semilocal search for the defect's structures."]}}